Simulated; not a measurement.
{"formula": "SrMnSi", "space_group": "P4/nmm", "property": "magnetic moments under pressure", "method": {"name": "r²SCAN, from cells of slightly less and more volume with the shape and atoms relaxed, at 0 K", "program": "dft", "known_error": "In our tests of r²SCAN on three strongly magnetic metals, the net moment's fall with pressure was within 12% of the measured one in two of them, but three times too small in YFe₂, and in 29 crystals whose d ln m/d ln V was 1 or more, another meta-GGA found no magnetic order in half, and typically differed by a factor of two in the rest."}, "notes": ["r²SCAN can give V, Cr or Mn moments that are too large, or that the real metal lacks, and may then make it far too soft. In one test, on ten metals in which a third or more of the atoms were of those elements and had at least 1 μB, three bulk moduli were 24 to 43% below the measured ones, and the rest within 18%.", "The remaining notes are on the crystal's structure and ground state.", "r²SCAN can give a metal moments that are too large, or that the real one lacks, and can choose the wrong order.", "r²SCAN's large moments on Mn made several metals' volumes over 5% too large in our tests."], "structure": {"origin_choice": 2, "cell": {"a": 4.348, "c": 7.443}, "sites": [["Sr", "2c", 0.25, 0.25, 0.3288], ["Mn", "2a", 0.75, 0.25, 0], ["Si", "2c", 0.25, 0.25, 0.8069]], "relaxed_in": "r²SCAN", "starting_structure": "a guess, made by putting other elements into a known structure and scaling its cell"}, "values": {"log_moment_slope_with_log_volume": 0.27, "hydrostatic_bulk_modulus_GPa": 46.1}, "ground_state": {"method": "r²SCAN", "program": "dft", "energy_above_hull_meV_per_atom": 0, "magnetic_order": "antiferromagnetic"}, "notes_on_the_results": {"notes": ["With 2% less and more volume (steps of 0.02 in ln V), and the shape and atoms relaxed, in the same magnetic order, the pressure changes by +0.97 and −0.87 GPa, which is a bulk modulus of 46.1 GPa. Each 1% of volume changes a by 0.25% and c by 0.50%.", "The integral of the spin density's size, which is 1.51 μB per atom, changes by −0.56% when squeezed and by +0.51% when stretched, so d ln m/d ln V is 0.27."]}, "run_times": {"this_property": ["r²SCAN relaxation in a fixed cell, 7 runs (12 atoms, 324 k-points, spin-polarised): from 11 s (1 step) to 20 s (4 steps) on 16 vCPUs (AMD EPYC), summing to 1.9 min."]}}